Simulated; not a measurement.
{"formula": "C16H32N8O4PtS4", "space_group": "P-1", "property": "effective masses", "method": {"name": "r²SCAN+rVV10 without spin–orbit coupling or phonons, as the bare bands' conductivity masses, averaged over each edge's carriers at 300 K", "program": "The DFT code and BoltzTraP2 26.3.1"}, "notes": ["A carrier's mass is the harmonic mean over directions.", "The distance to the next band is the least at one k-point, among the states within 0.1 eV of the edge.", "A density-of-states mass gives the effective density of states at 300 K, and can lie under the conductivity mass where a band isn't parabolic.", "Spin–orbit coupling on its heavy atoms can change the masses markedly.", "Values are capped at 50 mₑ. A heavier mass is only rough, and the interpolation's noise can make it far too light.", "Coordinates of k are in the reciprocal axes of the conventional cell.", "The remaining notes are on the crystal's structure and ground state.", "In a crystal of molecules, the gap in r²SCAN+rVV10 was typically 35 to 45% narrower than by G₀W₀ in our tests."], "caution": "Some of these results are doubtful; see the notes after them.", "structure": {"cell": {"a": 8.515, "b": 9.171, "c": 9.339, "alpha": 85.15, "beta": 67.47, "gamma": 65.72}, "sites": [["N", "2i", 0.0843, 0.8871, 0.6377], ["N", "2i", 0.1481, 0.6072, 0.8702], ["N", "2i", 0.2613, 0.0183, 0.4859], ["N", "2i", 0.4635, 0.4921, 0.8129], ["H", "2i", 0.0224, 0.1124, 0.2623], ["H", "2i", 0.0101, 0.4874, 0.8281], ["H", "2i", 0.0259, 0.7068, 0.8979], ["H", "2i", 0.0855, 0.6828, 0.5617], ["H", "2i", 0.1629, 0.7957, 0.4085], ["H", "2i", 0.1913, 0.3632, 0.8909], ["H", "2i", 0.2232, 0.2588, 0.4532], ["H", "2i", 0.2478, 0.421, 0.6985], ["H", "2i", 0.2669, 0.6253, 0.1967], ["H", "2i", 0.3117, 0.6801, 0.5048], ["H", "2i", 0.3024, 0.9458, 0.3881], ["H", "2i", 0.2995, 0.4619, 0.3156], ["H", "2i", 0.3748, 0.1534, 0.5507], ["H", "2i", 0.3825, 0.4239, 0.112], ["H", "2i", 0.4484, 0.1104, 0.3472], ["H", "2i", 0.465, 0.3797, 0.8091], ["Pt", "1a", 0, 0, 0], ["C", "2i", 0.144, 0.0029, 0.6231], ["C", "2i", 0.1503, 0.4612, 0.8194], ["C", "2i", 0.1662, 0.7549, 0.521], ["C", "2i", 0.3017, 0.6221, 0.8576], ["C", "2i", 0.3304, 0.1424, 0.4585], ["C", "2i", 0.3655, 0.0864, 0.058], ["C", "2i", 0.3619, 0.504, 0.2038], ["C", "2i", 0.4794, 0.9262, 0.0898], ["O", "2i", 0.2031, 0.1888, 0.1293], ["O", "2i", 0.4515, 0.8395, 0.2], ["S", "2i", 0.0683, 0.1366, 0.7797], ["S", "2i", 0.3019, 0.8028, 0.8943]], "relaxed_in": "r²SCAN+rVV10", "starting_structure": "a measured one from the Crystallography Open Database"}, "values": {"electron_mass_mₑ": 14, "electron_masses_by_direction_mₑ": {"at 14° from the normal to the ab plane": 7.8, "at 15° from [1−10]": 16, "at 16° from [110]": 33}, "electron_density_of_states_mass_mₑ": 9.1, "effective_density_of_conduction_states_at_300_K_per_cm3": 6.9e+20, "conduction_bottom_at": "zone-boundary point k = (0.5, 0.5, 0)", "distance_to_the_next_conduction_band_eV": 0.55, "hole_mass_mₑ": "over 50", "hole_masses_by_direction_mₑ": {"at 3° from [1−10]": "over 50", "at 22° from [110]": "over 50", "at 14° from c": "over 50"}, "hole_density_of_states_mass_mₑ": 20, "effective_density_of_valence_states_at_300_K_per_cm3": 2.2e+21, "valence_top_at": "zone-boundary point k = (0.5, 0, 0.5)", "distance_to_the_next_valence_band_eV": 0.33}, "ground_state": {"method": "r²SCAN+rVV10", "program": "dft", "energy_above_hull_meV_per_atom": 168, "magnetic_order": "none"}, "notes_on_the_results": {"notes": ["Holes, whose edge lies at the zone-boundary point k = (0.5, 0, 0.5): 67 mₑ at 3° from [1−10], 640 at 22° from [110] and 880 at 14° from c, with a harmonic mean of 170. Their density-of-states mass, with all bands and valleys, is 19.8 mₑ. At the edge's own wavevector, the next band lies 0.37 eV lower. Among the states within 0.1 eV of the edge, that vertical distance falls to about 0.33 eV.", "HSE06 puts the valence top at zone-boundary point k = (0.5, 0.5, 0), so the holes' masses may differ from these."], "on_the_method": {"known_error": "We have no test on crystals of molecules or on bands as narrow as its electrons' and holes', whose masses depend strongly on the functional, and whose real carriers often hop as small polarons."}}, "run_times": {"this_property": ["r²SCAN+rVV10 single point with band energies, 5 runs (65 atoms, 3×3×3 k-mesh): from 12 s (bands at 1 k-point) to 75 s (bands at 320 k-points) on 16 vCPUs, summing to 3.5 min.", "BoltzTraP2, band interpolation and Boltzmann transport (65 atoms, 3 bands, 242 irreducible k-points): 3 s on 4 vCPUs (AMD EPYC).", "Together these used 57 vCPU-minutes."]}}